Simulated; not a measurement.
{"formula": "Rb2VO3", "space_group": "Cmcm", "property": "band gap", "method": {"name": "HSE06, without phonons or spin–orbit coupling", "program": "dft", "known_error": "In our tests on seven magnetic oxides of Ti or V, HSE06's gap was 0.9 to 2.2 eV wider than the measured one."}, "notes": ["The least direct gap is taken within one spin.", "HSE06's band edges were sought on its k-mesh, at points where the ground state's bands lie at or near their edges, and where its own levels pointed to a narrower gap. So a place that symmetry doesn't fix is usually taken from those bands, and is only rough.", "Excitations within a partly filled d shell can absorb light far below this gap.", "Coordinates of k are in the reciprocal axes of the conventional cell.", "The remaining notes are on the crystal's structure and ground state.", "r²SCAN+U can choose the wrong magnetic order, or give one to a crystal that really has none.", "A U can give moments to a compound with one d electron that really has none, as it does the metal SrVO₃, and VO₂, whose ions really pair."], "caution": "The crystal's structure or ground state is in some doubt; see the notes after the results.", "values": {"band_gap_eV": 3.47, "gap_type": "indirect", "valence_top_at": "near k = (0, 0, 0.43)", "conduction_bottom_at": "zone-boundary point k = (1, 0, 0)", "least_direct_gap_eV": 3.57, "least_direct_gap_at": "zone-boundary point k = (1, 0, 0)", "sizes_of_the_largest_moments_within_atomic_spheres_μB": {"V": 0.74}}, "structure": {"cell": {"a": 10.349, "b": 7.274, "c": 5.429}, "sites": [["Rb", "8g", 0.1639, 0.1536, 0.25], ["V", "4c", 0, 0.5868, 0.25], ["O", "4c", 0, 0.8222, 0.25], ["O", "8e", 0.3815, 0, 0]], "relaxed_in": "r²SCAN+U (U = 1 eV on V)", "starting_structure": "a calculated one from the Open Quantum Materials Database"}, "ground_state": {"method": "r²SCAN+U", "program": "dft", "energy_above_hull_meV_per_atom": 20, "band_gap_eV": 1.94, "magnetic_order": "ferromagnetic", "kind_of_order_is_decided_in_this_method": false}, "notes_on_the_results": {"notes": ["Both edges belong to the majority spin.", "The remaining notes are on the crystal's structure and ground state.", "The magnetic order is undecided, since the lowest states are too close to rank with confidence.", "The gap depends on the order: in r²SCAN+U and on the same k-points, another state, with opposed spins and no net moment, has a gap that is 0.06 eV wider."]}, "run_times": {"this_property": ["HSE06 single point with band energies (12 atoms, 36 k-points, bands at 7 k-points, spin-polarised): 77 s on 16 vCPUs (Intel Xeon)."]}}